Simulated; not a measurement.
{"formula": "AgCoSe2", "space_group": "P2_1/m", "property": "Bader charges", "method": {"name": "r²SCAN, with Bader's analysis of the density", "program": "our DFT code", "known_error": "In our tests on over 100 crystals, our DFT code's and VASP's mean charges of an element differed by 0.01 e in the median, and by about 0.3 e at most, in perchlorates, where our DFT code's match a calculation with all the electrons."}, "notes": ["A Bader charge is not an oxidation state: in a salt it's usually smaller, and in an alloy it also counts how the atoms share the space.", "Our own script averages the atoms' charges, and gives any maximum of the density on a bond between two like atoms of a non-metal or metalloid to those atoms.", "Electrons between the atoms, as in an electride, count as an atom's unless the density has a maximum there.", "The remaining notes are on the crystal's structure and ground state.", "r²SCAN puts Cu's and Ag's filled d levels too high, so such a compound's gap is typically 0.6 to 1.1 eV too narrow, and can close."], "values": {"mean_charges_e": {"Ag": 0.23, "Co": 0.62, "Se": -0.42}, "mean_basin_volumes_Å3": {"Ag": 25.2, "Co": 10.2, "Se": 22.5}}, "structure": {"cell": {"a": 6.129, "b": 3.531, "c": 7.7, "beta": 105.29}, "sites": [["Ag", "2e", 0.2092, 0.25, 0.0014], ["Co", "2e", 0.7505, 0.25, 0.4968], ["Se", "2e", 0.1343, 0.25, 0.6649], ["Se", "2e", 0.3594, 0.25, 0.3377]], "relaxed_in": "r²SCAN", "starting_structure": "a calculated one from the Alexandria database"}, "ground_state": {"method": "r²SCAN", "program": "our DFT code", "energy_above_hull_meV_per_atom": 14, "magnetic_order": "none"}, "run_times": {"this_property": ["Our DFT code, r²SCAN single point with Bader charges (8 atoms, 240 k-points): 48 s on 4 vCPUs (Intel Xeon)."]}}